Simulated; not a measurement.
{"formula": "CaAuZnSi2", "space_group": "I-4m2", "property": "orbital make-up of the electronic states", "method": {"name": "r²SCAN, with Löwdin's projections of the states", "program": "our DFT code", "known_error": "In our tests on 61 crystals, our DFT code and VASP agreed within 0.05 eV on a centre and 1 point on a share nine times in ten, but another choice of orbitals often changes a share by 10 to 60% of itself, and typically moves a centre by 0.1 eV, or by 0.3 for an early metal's d and 0.7 for a metal's p."}, "notes": ["Our DFT code projects the states on free atoms' orbitals, made orthogonal by Löwdin's method, and our own script averages over energy, so counts and shares are approximate.", "A shell's centre is the mean energy of the middle 80% of its filled states, over all its element's atoms, and its marks are the means around their 10% and 90% points. Its count includes its share of the bonds, so a formally empty shell has one too.", "In our tests against measurement (in arXiv:1505.05245 and arXiv:2007.11150), r²SCAN put the d states of Zn and Cd 1.6 to 3.2 eV too high.", "Energies are from the Fermi level, and states are counted down to −12 eV, or −17 for Zn 3d and Si 3p. A shell may have gaps between its marks, so its centre is a mean and needn't be a level. Weight in a distant band can pull a mark far out, and the centre too.", "Densities of states are of both spins, and are converged to about 5%, except beside narrow peaks and in dips. Those at the Fermi level are averaged over about 0.1 eV, so beside a steep edge they take in its tail.", "The rest of the states lies in shells that aren't named, such as most elements' outer s, or in no orbital, as between the atoms. Most metals' empty p shells aren't projected on, so their neighbours' counts and shares take in part of that weight.", "The empty d shell of Ca is projected on for the shares, and not for the counts.", "The d shell of Ca is wide enough to take in part of the neighbours' states, so its weight at the Fermi level can be too high.", "These states are calculated without spin–orbit coupling, which would split Au 5d."], "values": {"filled_shells": {"Au 5d": {"electrons_per_atom": 9.6, "centre_eV": -5.8, "lower_mark_eV": -7.1, "upper_mark_eV": -3.6}, "Zn 3d": {"electrons_per_atom": 10.0, "centre_eV": -8.01, "lower_mark_eV": -8.4, "upper_mark_eV": -7.4}, "Si 3p": {"electrons_per_atom": 3.7, "centre_eV": -3.69, "lower_mark_eV": -7.6, "upper_mark_eV": -1.0}}, "states_at_the_fermi_level_per_eV_per_atom": 0.2, "mean_states_per_eV_per_atom_in_ranges_from_the_fermi_level": {"−1.5 to 0 eV": 0.28, "−0.3 to 0 eV": 0.22, "0 to 0.3 eV": 0.19, "0 to 1.5 eV": 0.22}, "shares_at_the_fermi_level_percent": {"Si 3p": 49, "Ca 3d": 21, "Au 5d": 8, "Zn 3d": 1, "the rest": 21}, "states_at_the_fermi_level_per_eV_per_atom_of_its_element": {"Ca 3d": 0.21, "Au 5d": 0.081, "Zn 3d": 0.01, "Si 3p": 0.25}}, "structure": {"cell": {"a": 4.19, "c": 10.347}, "sites": [["Ca", "2a", 0, 0, 0], ["Au", "2c", 0, 0.5, 0.25], ["Zn", "2d", 0, 0.5, 0.75], ["Si", "4e", 0, 0, 0.3879]], "relaxed_in": "r²SCAN", "starting_structure": "a calculated one from the Open Quantum Materials Database"}, "ground_state": {"method": "r²SCAN", "program": "our DFT code", "energy_above_hull_meV_per_atom": 10, "magnetic_order": "none"}, "notes_on_the_results": {"notes": ["Within 1.5 eV of the Fermi level the density of states, per eV and atom and averaged over about 0.1 eV, is highest (0.49) at +1.45 eV. Within 1.5 eV of the Fermi level it is lowest (0.14) at +0.70 eV."]}, "run_times": {"this_property": ["Our DFT code, r²SCAN single point with density of states, 2 runs (5 atoms, 9×9×9 k-mesh, 17×17×17 k-mesh for the density of states): 43 s each on 4 vCPUs (AMD EPYC).", "Of these, the runs added for the analysis of the shells (methods run: r²SCAN) used 2.9 vCPU-minutes.", "Of these, the runs added for the analysis of the Fermi level (methods run: r²SCAN) used 2.9 vCPU-minutes.", "A calculation may also rest on runs that weren't added for it."]}}